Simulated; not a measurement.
{"formula": "LiFe4CrO8", "space_group": "C2/m", "property": "magnetic ground state among collinear orders", "method": {"name": "r²SCAN+U (U = 2.5 eV on Fe and 1 eV on Cr)", "program": "dft", "known_error": "On oxides and halides with a U in our tests, it told rightly whether a magnet has a net moment or is an antiferromagnet in 158 of 184, missed measured ordered moments by 0.3 μB on average, and gave an order to 10 of 11 that really have none. Its competing phases and elements may have used any of our builds. Put on one zero, their energies agreed within 0.13 meV per atom in nine of ten, but about one magnetic run in fifty ended in another state."}, "notes": ["The moments are spins alone, and a site's is that within a sphere whose radius is about 0.4 of its atom's shortest bond.", "A label such as Fe1 counts that element's sites, in the structure's order.", "In our tests on oxides, the gap in r²SCAN with a U missed measured ones by 0.5 eV on average, and was about as often too wide as too narrow."], "caution": "Some of these results are doubtful; see the notes after them.", "structure": {"cell": {"a": 10.091, "b": 5.9, "c": 5.881, "beta": 124.89}, "sites": [["Li", "2a", 0, 0, 0], ["Fe", "4e", 0.25, 0.25, 0], ["Fe", "4i", 0.3774, 0, 0.6144], ["Cr", "2c", 0, 0, 0.5], ["O", "4i", 0.2424, 0, 0.7506], ["O", "4i", 0.2482, 0, 0.2278], ["O", "8j", 0.009, 0.2382, 0.7465]], "relaxed_in": "r²SCAN+U (U = 2.5 eV on Fe and 1 eV on Cr)", "starting_structure": "a calculated one from the Materials Project"}, "values": {"magnetic_order": "ferrimagnetic", "kind_of_order_is_decided_in_this_method": true, "net_moment_μB_per_formula_unit": 3.0, "magnetisation_T": 0.24, "site_moments_μB": {"Fe1": 3.95, "Fe2": -3.71, "Cr": 2.36, "O1": 0.07, "O2": 0.04, "O3": -0.04}, "list_of_orders": [{"order": "the ground state's order (spins opposed in none of the Cr–Fe1 pairs at 2.97 Å, all of the Fe1–Fe2 pairs at 3.43 Å and all of the Cr–Fe2 pairs at 3.50 Å)", "energy_meV_per_magnetic_atom": -215}, {"order": "spins opposed in all of the Cr–Fe1 pairs at 2.97 Å, all of the Fe1–Fe2 pairs at 3.43 Å and none of the Cr–Fe2 pairs at 3.50 Å", "energy_meV_per_magnetic_atom": -182}, {"order": "spins opposed in none of the Cr–Fe1 pairs at 2.97 Å, all of the Fe1–Fe2 pairs at 3.43 Å and none of the Cr–Fe2 pairs at 3.50 Å", "energy_meV_per_magnetic_atom": -174}, {"order": "Cr opposed to Fe (spins opposed in all of the Cr–Fe1 pairs at 2.97 Å, none of the Fe1–Fe2 pairs at 3.43 Å and all of the Cr–Fe2 pairs at 3.50 Å)", "energy_meV_per_magnetic_atom": -62}, {"order": "parallel spins", "energy_meV_per_magnetic_atom": 0}]}, "measured": ["Measured on Li0.5Fe2Cr0.5O4 (alloy, spinel): saturation moment per atom 0.231 μB.", "Measured on Li0.5Fe2Cr0.5O4 (alloy, spinel): saturation moment per atom 0.231 μB (0 K)."], "ground_state": {"method": "r²SCAN+U", "program": "dft", "energy_above_hull_meV_per_atom": 13}, "notes_on_the_results": {"notes": ["By their coarse meshes of k-points, the list's energies can be several meV off.", "Spins are parallel out to 2.95 Å, and opposed in all of the Fe1–Fe2 pairs at 3.40 Å and in all of the Cr–Fe2 pairs at 3.41 Å.", "This is the lowest state found from 20 collinear starts. The list's distances and energies, per Fe or Cr atom, are from rougher runs with fewer k-points, on the structure relaxed from parallel spins. With the two compared states relaxed and with the full k-points, this state lies 225 meV per Fe or Cr atom below parallel spins. The list leaves out further states, from −160 up."]}}